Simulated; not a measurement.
{"case": "In in place of Si at the interface of MoSi₂(110) on Si(111)", "method": "The results below are calculated by density functional theory, and not measured. Each follows the name of its functional. The learned potential PET-MAD relaxed 221 starting structures. From its lowest, undistorted sites and displacements of the best, r²SCAN in our DFT code (PAW, 500 eV, Gaussian smearing of 0.1 eV) relaxed 31 to 0.02 eV/Å on a shifted 3×3 k-mesh, and gave the listed sites' values on 6×6. The slab has a dipole correction. Its two ends are held, at the distance that PET-MAD's relaxation or else the clean cell gave, unless r²SCAN's stress across it was over 0.3 GPa and so reset that. HSE06, also in our DFT code, ran on the whole cell at r²SCAN's structures. Its value is its difference from r²SCAN on 4×4, added to r²SCAN's. Taking that on 3×3 instead moves the energies and shifts that are given by up to 0.04 eV. For 1 of HSE06's sites our DFT code warned that a state with a gap or unpaired electrons might lie lower, which wasn't pursued. Band edges are the bulk crystal's in the same functional, placed in the cell by the potential at its atoms. For the lower density, only each region's lowest site, and any undistorted rival of a distorted one, were relaxed again by r²SCAN in a wider cell, with spin where they had it and values on 3×3. The meshes leave a change of under about 0.03 eV between the densities unresolved. A site has spin only where a moment is given. Nothing has spin–orbit coupling.", "check_against_measurements": "This method failed its check against measurements: r²SCAN missed 14 segregation and partition energies at silicides and germanides by 0.46 eV (root mean square), against 0.28 eV for guessing zero, though nearly all of those rest on one study each and about half weren't at equilibrium. Its shifts at the lowest site missed 22 measured changes in the effective barrier, mostly at unknown densities of dopant, by 0.26 eV, against 0.29 eV for guessing no change, and had the right sign for only 11 of the 15 that were 0.1 eV or more. No measurement tested the segregation energy from the semiconductor's interior, which site is lowest, the barriers themselves, or any value in HSE06 or at the lower density.", "numerical_checks": "In 24 cases at contacts, r²SCAN single points in VASP came within 0.08 eV of our DFT code's for one segregation energy each and any shift, and a finer k-mesh moved those by up to 0.04 eV. A longer search found no lower site for that energy but for a form of Se in Si that only a dense sheet can take. A slab thinner by a fifth moved four dopants' energies at one contact by up to 0.07 eV from the semiconductor's interior and 0.13 eV from the metal's.", "limits": "This is one ordered interface at 0 K, with one dopant atom in each cell. It has no steps, dislocations, vacancies, clusters or second phases, which can dominate a real sample, and nothing tests whether so much of the dopant would dissolve.", "interface": "Calculated figures here are r²SCAN's, unless another method is named. MoSi₂ (C11b, space group I4/mmm, with a = 3.20 and c = 7.82 Å before straining) is laid with its (110) face on Si(111), and its [0 0 1] direction along the semiconductor's [1 −1 0]. The semiconductor has r²SCAN's own lattice, and the contact is strained to fit it, by −1.5% along that direction and −1.8% across it. That leaves it under a mean compression of 7.0 GPa, which a relaxed film lacks. That stress raises a dopant's energy inside the contact by about 0.22 eV for each 5 Å³ that it adds, and does the opposite for one that shrinks the crystal. This orientation was picked because it fits a small cell, and needn't be the one in which a real film grows. The Si ends in a plane of 4 Si. The next plane has 4 Si, and the one over it 6 Si and 3 Mo. At the interface, 4 Si lie off the contact's own sites, and are counted with it. The bonds from the semiconductor to the contact, up to 1.2 times the sum of the covalent radii, are 4 Si–Si of 2.34 to 2.37 Å. The slab has 29 Å of the semiconductor under 16 Å of the contact. The contact's far face is held on the strained crystal's sites, and is bare. Hydrogen closes every bond of the semiconductor's far face. The learned potential PET-MAD searched over where each crystal ends and how the two lie, with single atoms of Mo and Si added or removed, and r²SCAN relaxed 8 of its lowest structures. The lowest of those was taken. Short anneals with that potential then found no lower arrangement of the same atoms, and in r²SCAN another is only 0.05 eV higher. The search may have missed a lower structure, and kept only abrupt ones, so any mixing or further reaction of the two crystals is left out. The structure wasn't compared with a measured one.", "definitions": "The segregation energy is that of the cell with In on the lowest site found at the interface, less that with it on the lowest found in one side's interior, both in place of Si. It is negative where the dopant prefers the interface, which reaches from about 4.5 Å under the boundary to 4.2 Å over it. The boundary is the height at which Si, below, meets MoSi₂. The energies in sites count from that lowest site at the interface. Every cell is neutral and has one dopant, so in an interior too the dopants form a sheet. Its carriers can pass to the other side, 1 to 2 nm away, so that reference isn't a bulk crystal's at a set Fermi level. The shift is the doped cell's barrier for electrons less the clean cell's, from the electrostatic potential at the deep atoms of each side, so that it includes any band bending in the first 1 to 2 nm. The barrier for holes changes by as much the other way. A barrier lies between the Fermi level and a band edge of bulk Si, and is negative where the Fermi level is in that band. In was also tried in place of Mo or as an interstitial, with DFT only where the potential put that near the lowest. Sites that replace different atoms are compared at the chemical potentials that the crystals Si and MoSi₂ set.", "warnings": ["Some of these results are doubtful; see the notes after them."], "dopant_density_in_1e14_per_cm2": 1.95, "segregation_energy_eV": {"from the interior of Si": {"r2SCAN": -1.29, "HSE06": -1.47}, "from the interior of MoSi₂": {"r2SCAN": -2.5, "HSE06": -2.56}}, "electron_barrier_shift_eV": {"r2SCAN": -0.01, "HSE06": 0.06}, "lowest_site_at_the_interface": {"relaxed_in": "r2SCAN", "place": "the first atomic layer of MoSi₂", "sort": "in place of Si", "height_over_the_boundary_A": 0.8, "neighbours": "1 Si at 2.45 Å and 1 Mo at 2.54 Å", "replaces_atom": 78, "moved_off_that_site_A": 1.1}, "partition_energy_eV": {"inside MoSi₂ less inside Si": {"r2SCAN": 1.21, "HSE06": 1.08}}, "barriers_eV": {"r2SCAN": {"clean": {"for electrons": 0.31, "for holes": 0.47}, "doped": {"for electrons": 0.3, "for holes": 0.48}}, "HSE06": {"clean": {"for electrons": 0.44, "for holes": 0.71}, "doped": {"for electrons": 0.5, "for holes": 0.65}}}, "at_a_lower_density_in_r2SCAN": {"dopant_density_in_1e14_per_cm2": 0.49, "segregation_energy_eV": {"from the interior of Si": -1.24, "from the interior of MoSi₂": -2.38}, "electron_barrier_shift_eV": 0.01, "neighbours_at_the_interface": "1 Si at 2.45 Å and 1 Mo at 2.57 Å"}, "sites": [{"relaxed_in": "r2SCAN", "place": "the interior of Si", "sort": "in place of Si", "height_over_the_boundary_A": -14.6, "neighbours": "4 Si at 2.51 to 2.53 Å", "replaces_atom": 36, "counts_as_the_interface": false, "energy_eV": {"r2SCAN": 1.29, "HSE06": 1.47}, "raises_the_upper_ends_levels_against_the_lowers_by_eV": {"r2SCAN": -0.47}}, {"relaxed_in": "r2SCAN", "place": "the sixth atomic layer of Si", "sort": "in place of Si", "height_over_the_boundary_A": -8.2, "neighbours": "4 Si at 2.51 to 2.53 Å", "replaces_atom": 49, "counts_as_the_interface": false, "energy_eV": {"r2SCAN": 1.23}, "raises_the_upper_ends_levels_against_the_lowers_by_eV": {"r2SCAN": -0.43}}, {"relaxed_in": "r2SCAN", "place": "the third atomic layer of Si", "sort": "in place of Si", "height_over_the_boundary_A": -4.1, "neighbours": "4 Si at 2.50 to 2.55 Å", "replaces_atom": 75, "counts_as_the_interface": true, "energy_eV": {"r2SCAN": 1.04, "HSE06": 1.19}, "electron_barrier_shift_eV": {"r2SCAN": 0.25, "HSE06": 0.41}}, {"relaxed_in": "r2SCAN", "place": "the first atomic layer of Si", "sort": "in place of Si", "height_over_the_boundary_A": -1.0, "neighbours": "4 Si at 2.49 to 2.59 Å", "replaces_atom": 77, "counts_as_the_interface": true, "energy_eV": {"r2SCAN": 0.97}, "electron_barrier_shift_eV": {"r2SCAN": 0.15}}, {"relaxed_in": "r2SCAN", "place": "the first atomic layer of MoSi₂", "sort": "in place of Si", "height_over_the_boundary_A": 0.8, "neighbours": "1 Si at 2.45 Å and 1 Mo at 2.54 Å", "replaces_atom": 78, "moved_off_that_site_A": 1.1, "counts_as_the_interface": true, "energy_eV": {"r2SCAN": 0.0, "HSE06": 0.0}, "electron_barrier_shift_eV": {"r2SCAN": -0.01, "HSE06": 0.06}}, {"relaxed_in": "r2SCAN", "place": "the interface", "sort": "in place of Si", "height_over_the_boundary_A": 0.8, "neighbours": "1 Si at 2.47 Å and 1 Mo at 2.58 Å", "replaces_atom": 78, "moved_off_that_site_A": 1.3, "counts_as_the_interface": true, "energy_eV": {"r2SCAN": 0.01, "HSE06": 0.0}, "electron_barrier_shift_eV": {"r2SCAN": 0.05, "HSE06": 0.12}}, {"relaxed_in": "r2SCAN", "place": "the first atomic layer of MoSi₂", "sort": "in place of Si", "height_over_the_boundary_A": 0.9, "neighbours": "5 Si at 2.47 to 3.23 Å and 2 Mo at 2.98 to 3.27 Å", "replaces_atom": 83, "counts_as_the_interface": true, "energy_eV": {"r2SCAN": 0.32}, "electron_barrier_shift_eV": {"r2SCAN": 0.19}}, {"relaxed_in": "r2SCAN", "place": "the first atomic layer of MoSi₂", "sort": "in place of Si", "height_over_the_boundary_A": 0.9, "neighbours": "5 Si at 2.49 to 2.97 Å and 2 Mo at 2.90 to 3.34 Å", "replaces_atom": 83, "moved_off_that_site_A": 0.4, "largest_move_of_another_atom_A": 0.8, "counts_as_the_interface": true, "energy_eV": {"r2SCAN": 0.25}, "electron_barrier_shift_eV": {"r2SCAN": 0.14}}, {"relaxed_in": "r2SCAN", "place": "the interior of MoSi₂", "sort": "in place of Si", "height_over_the_boundary_A": 7.6, "neighbours": "5 Si at 2.59 to 2.70 Å and 5 Mo at 2.64 to 2.77 Å", "replaces_atom": 96, "counts_as_the_interface": false, "energy_eV": {"r2SCAN": 2.5, "HSE06": 2.56}, "raises_the_upper_ends_levels_against_the_lowers_by_eV": {"r2SCAN": -0.14}}, {"relaxed_in": "r2SCAN", "place": "the interior of MoSi₂", "sort": "in place of Si", "height_over_the_boundary_A": 9.9, "neighbours": "5 Si at 2.60 to 2.70 Å and 5 Mo at 2.63 to 2.74 Å", "replaces_atom": 129, "counts_as_the_interface": false, "energy_eV": {"r2SCAN": 2.53}}], "change_in_an_electrons_potential_energy": {"about": "In r²SCAN, with the dopant on that lowest site: the median over the other atoms in slices of 4 Å, against the deep atoms of Si.", "height_over_the_boundary_A": [-30, -27, -23, -18, -14, -10, -6, -2, 3, 6, 10, 13, 17], "eV": [0.0, 0.0, 0.0, 0.0, 0.0, -0.01, -0.02, -0.1, 0.18, 0.11, 0.08, 0.01, -0.06]}, "structures": {"about": "Cartesian positions in Å, both relaxed in r²SCAN. The doped one has the lowest site at the interface, and began from PET-MAD's relaxed structure. Atoms count from 1.", "cell": [[7.6993, 0.0, 0.0], [-3.8496, 6.6678, 0.0], [0.0, 0.0, 61.3805]], "boundary_z": 38.17, "held_atoms": [1, 2, 8, 9, 15, 16, 22, 23, 29, 30, 31, 32, 122, 123, 124, 125, 126, 127, 134, 135, 136, 137, 138, 139, 146, 147, 148, 149, 150, 151], "clean": ["Si -1.913 3.330 7.995", "Si 0.012 4.442 8.755", "Si 0.013 4.442 11.109", "Si 1.937 5.554 11.895", "Si 1.938 5.554 14.252", "Si -3.837 6.665 15.038", "Si -3.837 6.665 17.395", "Si -3.837 6.664 7.995", "Si 1.937 1.108 8.755", "Si 1.938 1.108 11.109", "Si 3.862 2.220 11.895", "Si 3.862 2.220 14.252", "Si -1.913 3.331 15.038", "Si -1.912 3.331 17.395", "Si 1.937 3.331 7.995", "Si 3.862 4.442 8.755", "Si 3.862 4.442 11.109", "Si -1.912 5.553 11.896", "Si -1.912 5.554 14.252", "Si 0.012 6.665 15.037", "Si 0.013 6.665 17.394", "Si 0.012 6.664 7.995", "Si 5.787 1.108 8.755", "Si 5.787 1.108 11.109", "Si 0.012 2.220 11.896", "Si 0.013 2.220 14.252", "Si 1.937 3.331 15.037", "Si 1.938 3.332 17.394", "H -1.912 3.331 6.500", "H -3.838 6.665 6.500", "H 1.937 3.331 6.500", "H 0.012 6.664 6.500", "Si 1.937 1.109 18.180", "Si 1.937 1.109 20.537", "Si 3.861 2.221 21.324", "Si 3.861 2.221 23.682", "Si -1.913 3.333 24.465", "Si -1.913 3.332 26.822", "Si 0.010 4.443 27.612", "Si 0.007 4.442 29.970", "Si 1.933 5.554 30.750", "Si 0.013 4.443 18.180", "Si 0.013 4.444 20.537", "Si 1.937 5.555 21.326", "Si 1.937 5.555 23.684", "Si -3.836 6.668 24.465", "Si -3.834 6.669 26.821", "Si 1.937 1.111 27.620", "Si 1.939 1.112 29.983", "Si 3.874 2.230 30.744", "Si 5.786 1.109 18.181", "Si 5.787 1.109 20.539", "Si 0.012 2.221 21.322", "Si 0.012 2.222 23.679", "Si 1.936 3.332 24.469", "Si 1.935 3.332 26.827", "Si 3.861 4.447 27.604", "Si 3.860 4.449 29.958", "Si -1.918 5.552 30.759", "Si 3.862 4.443 18.181", "Si 3.862 4.443 20.538", "Si -1.912 5.555 21.322", "Si -1.912 5.555 23.679", "Si 0.010 6.666 24.469", "Si 0.010 6.666 26.826", "Si 5.788 1.109 27.604", "Si 5.788 1.107 29.958", "Si 0.004 2.220 30.759", "Si 1.926 5.549 33.108", "Si 3.847 6.659 33.900", "Si 3.828 6.648 36.260", "Si 1.901 1.090 37.035", "Si 1.814 1.041 39.370", "Si 3.888 2.237 33.097", "Si -1.900 3.342 33.954", "Si -1.870 3.360 36.341", "Si 0.089 4.489 37.022", "Si 0.839 4.923 39.224", "Si -1.922 5.551 33.118", "Si 3.850 0.017 33.863", "Si 3.852 0.022 36.209", "Si 5.766 1.119 37.038", "Si 5.551 0.653 39.332", "Si 0.002 2.217 33.118", "Si 1.945 3.314 33.862", "Si 1.949 3.313 36.208", "Si 3.854 4.425 37.037", "Si 3.348 4.470 39.333", "Mo 3.651 2.101 41.125", "Si 0.976 6.480 41.372", "Si 2.255 4.263 41.372", "Mo 5.531 3.187 43.516", "Si 6.825 0.958 43.441", "Si 4.248 5.422 43.442", "Mo -0.229 4.306 45.781", "Si 1.061 2.067 45.776", "Si -1.523 6.543 45.776", "Mo -0.219 4.312 41.411", "Si 0.972 2.150 41.175", "Si -1.497 6.425 41.176", "Mo 1.708 5.424 43.544", "Si 3.007 3.172 43.493", "Si 4.256 1.008 43.493", "Mo 3.632 6.535 45.767", "Si 4.909 4.299 45.766", "Si 6.182 2.091 45.766", "Mo 3.594 6.514 41.117", "Si 4.988 4.286 41.163", "Si 6.212 2.166 41.162", "Mo 1.692 0.970 43.429", "Si -0.880 5.413 43.540", "Si 0.402 3.188 43.540", "Mo 3.610 2.077 45.772", "Si 1.062 6.522 45.786", "Si 2.334 4.316 45.786", "Mo 1.698 5.418 48.053", "Si 2.986 3.185 48.056", "Si 4.257 0.983 48.056", "Mo 3.622 6.529 50.330", "Si 4.912 4.296 50.329", "Si 6.182 2.094 50.328", "Mo 1.698 0.973 52.604", "Si -0.863 5.409 52.604", "Si 0.409 3.205 52.604", "Mo 3.623 2.084 54.880", "Si 1.062 6.520 54.880", "Si 2.334 4.316 54.880", "Mo 1.697 0.973 48.056", "Si -0.865 5.408 48.056", "Si 0.407 3.204 48.056", "Mo 3.623 2.084 50.331", "Si 1.063 6.519 50.331", "Si 2.333 4.317 50.331", "Mo 5.548 3.196 52.604", "Si 6.837 0.963 52.604", "Si 4.259 5.428 52.604", "Mo -0.227 4.307 54.880", "Si 1.062 2.075 54.880", "Si -1.516 6.539 54.880", "Mo 5.544 3.194 48.049", "Si 6.837 0.962 48.048", "Si 4.257 5.429 48.048", "Mo -0.227 4.307 50.329", "Si 1.062 2.073 50.331", "Si -1.517 6.540 50.331", "Mo 1.698 5.418 52.604", "Si 2.987 3.186 52.604", "Si 4.259 0.983 52.604", "Mo 3.623 6.529 54.880", "Si 4.912 4.297 54.880", "Si 6.184 2.094 54.880"], "doped": ["Si -1.913 3.330 7.838", "Si 0.012 4.442 8.598", "Si -0.004 4.433 10.954", "Si 1.919 5.543 11.742", "Si 1.906 5.536 14.100", "Si -3.871 6.647 14.888", "Si -3.885 6.639 17.247", "Si -3.837 6.664 7.838", "Si 1.937 1.108 8.598", "Si 1.921 1.099 10.954", "Si 3.843 2.209 11.741", "Si 3.830 2.202 14.099", "Si -1.947 3.313 14.887", "Si -1.961 3.305 17.245", "Si 1.937 3.331 7.838", "Si 3.862 4.442 8.598", "Si 3.846 4.433 10.954", "Si -1.931 5.543 11.742", "Si -1.944 5.536 14.100", "Si -0.022 6.647 14.886", "Si -0.035 6.640 17.245", "Si 0.012 6.664 7.838", "Si 5.787 1.108 8.598", "Si 5.771 1.099 10.954", "Si -0.006 2.209 11.742", "Si -0.019 2.202 14.100", "Si 1.903 3.313 14.886", "Si 1.890 3.305 17.245", "H -1.912 3.331 6.343", "H -3.838 6.665 6.343", "H 1.937 3.331 6.343", "H 0.012 6.664 6.343", "Si 1.888 1.082 18.034", "Si 1.874 1.075 20.393", "Si 3.796 2.185 21.184", "Si 3.782 2.178 23.545", "Si -1.993 3.289 24.329", "Si -2.006 3.282 26.689", "Si -0.087 4.391 27.491", "Si -0.101 4.384 29.858", "Si 1.828 5.498 30.636", "Si -0.038 4.416 18.029", "Si -0.051 4.409 20.387", "Si 1.870 5.518 21.177", "Si 1.855 5.510 23.535", "Si -3.919 6.622 24.310", "Si -3.933 6.615 26.662", "Si 1.831 1.053 27.465", "Si 1.814 1.044 29.822", "Si 3.750 2.162 30.547", "Si 5.736 1.082 18.034", "Si 5.722 1.075 20.393", "Si -0.054 2.187 21.177", "Si -0.067 2.180 23.534", "Si 1.853 3.289 24.329", "Si 1.838 3.282 26.690", "Si 3.764 4.400 27.462", "Si 3.750 4.397 29.818", "Si -2.034 5.497 30.639", "Si 3.812 4.415 18.034", "Si 3.798 4.408 20.393", "Si -1.977 5.518 21.177", "Si -1.990 5.510 23.534", "Si -0.070 6.620 24.329", "Si -0.084 6.612 26.690", "Si 5.696 1.053 27.462", "Si 5.686 1.044 29.818", "Si -0.103 2.154 30.639", "Si 1.812 5.489 33.003", "Si 3.724 6.595 33.836", "Si 3.706 6.584 36.223", "Si 1.780 1.025 37.013", "Si 1.753 1.007 39.370", "Si 3.737 2.155 32.877", "Si -2.080 3.243 33.744", "Si -2.114 3.224 36.105", "Si -0.124 4.371 36.522", "In -0.108 4.387 38.975", "Si -2.051 5.491 33.008", "Si 3.729 -0.026 33.730", "Si 3.709 -0.007 36.085", "Si 5.627 1.031 37.012", "Si 5.556 0.988 39.398", "Si -0.119 2.144 33.008", "Si 1.844 3.239 33.730", "Si 1.853 3.212 36.085", "Si 3.708 4.358 37.013", "Si 3.638 4.316 39.399", "Mo 3.636 2.096 41.143", "Si 1.003 6.458 41.218", "Si 2.248 4.300 41.218", "Mo 5.551 3.201 43.543", "Si 6.846 0.964 43.435", "Si 4.260 5.440 43.435", "Mo -0.213 4.318 45.807", "Si 1.080 2.077 45.783", "Si -1.507 6.558 45.783", "Mo -0.208 4.321 41.515", "Si 1.036 2.167 41.228", "Si -1.452 6.476 41.230", "Mo 1.731 5.440 43.540", "Si 3.022 3.200 43.442", "Si 4.286 1.010 43.442", "Mo 3.645 6.545 45.794", "Si 4.920 4.308 45.765", "Si 6.195 2.099 45.764", "Mo 3.650 6.549 41.124", "Si 5.041 4.340 41.208", "Si 6.284 2.189 41.206", "Mo 1.715 0.986 43.487", "Si -0.860 5.445 43.586", "Si 0.439 3.194 43.586", "Mo 3.627 2.089 45.794", "Si 1.078 6.535 45.765", "Si 2.353 4.326 45.765", "Mo 1.707 5.425 48.065", "Si 2.997 3.193 48.046", "Si 4.268 0.990 48.045", "Mo 3.627 6.533 50.338", "Si 4.915 4.302 50.324", "Si 6.189 2.096 50.324", "Mo 1.698 0.973 52.604", "Si -0.863 5.409 52.604", "Si 0.409 3.205 52.604", "Mo 3.623 2.084 54.881", "Si 1.062 6.520 54.881", "Si 2.334 4.316 54.881", "Mo 1.707 0.980 48.073", "Si -0.855 5.418 48.057", "Si 0.419 3.210 48.057", "Mo 3.628 2.088 50.338", "Si 1.067 6.525 50.325", "Si 2.340 4.319 50.325", "Mo 5.548 3.196 52.604", "Si 6.837 0.963 52.604", "Si 4.259 5.428 52.604", "Mo -0.227 4.307 54.881", "Si 1.062 2.075 54.881", "Si -1.516 6.539 54.881", "Mo 5.557 3.203 48.065", "Si 6.845 0.970 48.045", "Si 4.267 5.435 48.045", "Mo -0.222 4.310 50.338", "Si 1.066 2.079 50.328", "Si -1.511 6.542 50.328", "Mo 1.698 5.418 52.604", "Si 2.987 3.186 52.604", "Si 4.259 0.983 52.604", "Mo 3.623 6.529 54.881", "Si 4.912 4.297 54.881", "Si 6.184 2.094 54.881"]}, "notes_on_the_results": {"warnings": ["In r²SCAN the fit leaves MoSi₂ under a mean pressure of 7.0 GPa, which can move a misfitting dopant's energy there by tenths of an eV from a relaxed film's."]}, "run_times": ["r²SCAN relaxation in our DFT code, 38 runs (151 to 152 atoms): 136 to 464 s each on 16 vCPUs (AMD EPYC, Intel Xeon).", "search of the dopant's sites with the learned potential PET-MAD (151 atoms): 680 s on 16 vCPUs (AMD EPYC).", "r²SCAN single point in our DFT code, 27 runs (2 to 151 atoms): 3 to 689 s each on 16 vCPUs (AMD EPYC, Intel Xeon).", "HSE06 single point in our DFT code, 12 runs (151 atoms): 201 to 497 s each on 32 vCPUs (AMD EPYC).", "r²SCAN relaxation in our DFT code, 5 runs (604 atoms): 609 to 1,349 s each on 60 vCPUs (Intel Xeon).", "r²SCAN single point in our DFT code, 5 runs (604 atoms): 252 to 1,313 s each on 60 vCPUs (AMD EPYC, Intel Xeon).", "r²SCAN band edges of a bulk crystal in our DFT code, 2 runs (2 atoms): 5 s each on 16 vCPUs (AMD EPYC).", "HSE06 band edges of a bulk crystal in our DFT code (2 atoms): 7 s on 16 vCPUs (AMD EPYC)."]}